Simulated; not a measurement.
{"formula": "ScTa4Mn5", "space_group": "P4/mmm", "property": "plasma frequency and Fermi velocity", "method": {"name": "r²SCAN", "program": "The DFT code and BoltzTraP2 26.3.1", "known_error": "In our tests on 28 metals, its plasma frequencies missed the measured ones by 13% in the median and were mostly too high, most of all in the magnets Fe and FeSn, at 1.7 and 2.6 times the measured."}, "notes": ["BoltzTraP2 interpolated the bands from 2189 irreducible k-points. The sums over the Fermi surface are at 300 K, without spin–orbit coupling. The plasma frequency is Drude's, unscreened. All electrons are taken to have one mean free path λ, which isn't calculated. Correlations that make electrons heavier are left out.", "These are the figures of the magnetic order that is given, and can change much with that order.", "The remaining notes are on the crystal's structure and ground state.", "r²SCAN can give a metal moments that are too large, or that the real one lacks, and can choose the wrong order.", "r²SCAN's large moments on Mn made several metals' volumes over 5% too large in our tests."], "values": {"plasma_frequency_eV": 3.61, "rms_fermi_velocity_1e5_m_per_s": 3.68, "resistivity_times_mean_free_path_1e-16_ohm_m2": 15.8, "lowest_plasma_frequency_eV": 1.81, "highest_plasma_frequency_eV": 4.23, "resistivity_times_mean_free_path_along_best_axis_1e-16_ohm_m2": 11.6, "resistivity_times_mean_free_path_along_worst_axis_1e-16_ohm_m2": 57.1, "spin_polarisation_of_current_percent": 13}, "structure": {"cell": {"a": 3.056, "c": 16.392}, "sites": [["Sc", "1a", 0, 0, 0], ["Ta", "2g", 0, 0, 0.2221], ["Ta", "2g", 0, 0, 0.4076], ["Mn", "1d", 0.5, 0.5, 0.5], ["Mn", "2h", 0.5, 0.5, 0.1223], ["Mn", "2h", 0.5, 0.5, 0.3139]], "relaxed_in": "r²SCAN", "starting_structure": "a calculated one from the Alexandria database"}, "ground_state": {"method": "r²SCAN", "program": "dft", "energy_above_hull_meV_per_atom": 75, "magnetic_order": "ferromagnetic"}, "notes_on_the_results": {"notes": ["The plasma frequency is 4.23 eV in the ab plane and 1.81 along c, with a root mean square of 3.61.", "The resistivity times λ is 11.6 × 10⁻¹⁶ Ω m² in the ab plane and 57.1 along c, with a harmonic mean of 15.8.", "The mean plasma frequency is 2.72 eV for the majority spin and 2.38 eV for the minority spin, which add in squares. In these sums the two spins have 0.18 and 0.38 states per eV and atom, with root-mean-square velocities of 4.89 and 2.94 × 10⁵ m/s. With one relaxation time, the current's spin polarisation is 13%, in favour of the majority spin."]}, "run_times": {"this_property": ["r²SCAN single point with band energies, 13 runs (10 atoms, 576 k-points, spin-polarised): from 17 s (bands at 63 k-points) to 39 s (bands at 320 k-points) on 16 vCPUs (AMD EPYC), summing to 6.1 min.", "BoltzTraP2, band interpolation and Boltzmann transport, 5 runs (10 atoms): from 4 s (14 bands, 63 irreducible k-points) to 44 s (16 bands, 2,189 irreducible k-points) on 4 vCPUs (AMD EPYC), summing to 67 s.", "Together these used 1.7 vCPU-hours."]}}